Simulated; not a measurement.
{"formula": "HfCoGa", "space_group": "P-62m", "property": "shifts of the vibrations at Γ with pressure", "method": {"name": "harmonic modes at Γ, from force constants by displacements in r²SCAN, in cells with 2% less and more volume, with the shape and atoms relaxed, in the same magnetic order", "program": "The DFT code, with our own scripts for the modes and their slopes", "known_error": "In our only test on a metal, Sb, the slope was nearly twice the measured one, while in 14 insulators without moments, half of 62 measured slopes, all under 10 cm⁻¹ per GPa, were met within 0.4."}, "notes": ["A Grüneisen parameter is −d ln ν/d ln V, and a slope is that times the frequency over the bulk modulus, both at zero pressure and 0 K.", "In our tests, two codes' Grüneisen parameters differed by up to 0.15 for lines above 170 cm⁻¹, and mostly by up to 0.4 for those from 90 to 150, and none under 90 was compared. For a line near 90 cm⁻¹ that pressure softens fast, they were −5.9 and −4.4.", "In our tests on 20 non-magnetic metals in r²SCAN, 1.5 times the k-points along each axis changed the highest line's Grüneisen parameter by 3% or less in 18, and by 10 and 14% in the other two.", "The magnetic order lowers the symmetry, and so splits some lines. Their means are given.", "The k-points can move a metal's low modes far: in our tests a denser mesh raised one by half in one metal, and made a large imaginary one real in another.", "The values leave out spin–orbit coupling.", "The remaining notes are on the crystal's structure and ground state.", "r²SCAN can give a metal moments that are too large, or that the real one lacks, and can choose the wrong order."], "caution": "Some of these results are doubtful; see the notes after them.", "structure": {"cell": {"a": 6.967, "c": 3.229}, "sites": [["Hf", "3f", 0.398, 0, 0], ["Co", "1a", 0, 0, 0], ["Co", "2d", "1/3", "2/3", 0.5], ["Ga", "3g", 0.7329, 0, 0.5]], "relaxed_in": "r²SCAN", "starting_structure": "a calculated one from the Materials Project"}, "values": {"highest_mode_slope_cm-1_per_GPa": 3.0, "highest_mode_gruneisen_parameter": 1.89, "least_gruneisen_parameter_of_modes_from_50_cm-1": 1.3, "modes": [{"frequency_cm-1": 93, "symmetry": "A1′", "allowed_in": "Raman", "gruneisen_parameter": 1.8, "slope_cm-1_per_GPa": 1.1, "kinetic_energy_and_motion": "Hf 85%, Ga 15%"}, {"frequency_cm-1": 108, "symmetry": "A2′", "allowed_in": "neither Raman nor infrared", "gruneisen_parameter": 2.2, "slope_cm-1_per_GPa": 1.6, "kinetic_energy_and_motion": "Hf 70%, Ga 30%"}, {"frequency_cm-1": 112, "symmetry": "E′", "allowed_in": "Raman and infrared", "gruneisen_parameter": 1.8, "slope_cm-1_per_GPa": 1.3, "kinetic_energy_and_motion": "Hf 91%"}, {"frequency_cm-1": 114, "symmetry": "E″", "allowed_in": "Raman", "gruneisen_parameter": 1.7, "slope_cm-1_per_GPa": 1.2, "kinetic_energy_and_motion": "Hf 97%"}, {"frequency_cm-1": 145, "symmetry": "E′", "allowed_in": "Raman and infrared", "gruneisen_parameter": 1.6, "slope_cm-1_per_GPa": 1.5, "kinetic_energy_and_motion": "Ga 43%, Co 42%, Hf 15%"}, {"frequency_cm-1": 152, "symmetry": "A2″", "allowed_in": "infrared", "gruneisen_parameter": 1.3, "slope_cm-1_per_GPa": 1.3, "kinetic_energy_and_motion": "Ga 40%, Co 32%, Hf 27%"}, {"frequency_cm-1": 166, "symmetry": "E″", "allowed_in": "Raman", "gruneisen_parameter": 1.7, "slope_cm-1_per_GPa": 1.8, "kinetic_energy_and_motion": "Ga 97%"}, {"frequency_cm-1": 185, "symmetry": "E′", "allowed_in": "Raman and infrared", "gruneisen_parameter": 1.65, "slope_cm-1_per_GPa": 2.0, "kinetic_energy_and_motion": "Ga 43%, Hf 31%, Co 26%"}, {"frequency_cm-1": 194, "symmetry": "A1″", "allowed_in": "neither Raman nor infrared", "gruneisen_parameter": 1.44, "slope_cm-1_per_GPa": 1.8, "kinetic_energy_and_motion": "Co 100%"}, {"frequency_cm-1": 200, "symmetry": "A2″", "allowed_in": "infrared", "gruneisen_parameter": 1.73, "slope_cm-1_per_GPa": 2.2, "kinetic_energy_and_motion": "Co 86%"}, {"frequency_cm-1": 206, "symmetry": "A2′", "allowed_in": "neither Raman nor infrared", "gruneisen_parameter": 1.91, "slope_cm-1_per_GPa": 2.6, "kinetic_energy_and_motion": "Ga 70%, Hf 30%"}, {"frequency_cm-1": 208, "symmetry": "E′", "allowed_in": "Raman and infrared", "gruneisen_parameter": 1.73, "slope_cm-1_per_GPa": 2.3, "kinetic_energy_and_motion": "Co 71%, Ga 25%"}, {"frequency_cm-1": 221, "symmetry": "E′", "allowed_in": "Raman and infrared", "gruneisen_parameter": 1.54, "slope_cm-1_per_GPa": 2.2, "kinetic_energy_and_motion": "Co 88%"}, {"frequency_cm-1": 222, "symmetry": "A2″", "allowed_in": "infrared", "gruneisen_parameter": 1.94, "slope_cm-1_per_GPa": 2.8, "kinetic_energy_and_motion": "Co 63%, Ga 37%"}, {"frequency_cm-1": 224, "symmetry": "A1′", "allowed_in": "Raman", "gruneisen_parameter": 1.79, "slope_cm-1_per_GPa": 2.6, "kinetic_energy_and_motion": "Ga 85%, Hf 15%"}, {"frequency_cm-1": 247, "symmetry": "E′", "allowed_in": "Raman and infrared", "gruneisen_parameter": 1.89, "slope_cm-1_per_GPa": 3.0, "kinetic_energy_and_motion": "Co 50%, Ga 48%"}], "bulk_modulus_GPa": 154, "percent_change_of_axes_for_1_percent_of_volume": {"a": 0.28, "c": 0.44}}, "ground_state": {"method": "r²SCAN", "program": "dft", "energy_above_hull_meV_per_atom": 0, "magnetic_order": "ferrimagnetic", "kind_of_order_is_decided_in_this_method": false}, "notes_on_the_results": {"notes": ["If it's really a metal, free electrons largely hide the infrared lines.", "A separate calculation of its harmonic spectrum, by frozen waves, found no imaginary mode at its own wavevectors.", "The remaining notes are on the crystal's structure and ground state.", "The magnetic order is undecided, since most of the net moment is that of Co spins, alone or in chains or layers, on which the other spins' couplings largely cancel, and no order was obtained that differs only in that these alternate."]}, "run_times": {"this_property": ["r²SCAN relaxation in a fixed cell, 7 runs (9 atoms, 735 k-points, spin-polarised): from 28 s (1 step) to 47 s (3 steps) on 16 vCPUs (AMD EPYC), summing to 4.1 min.", "r²SCAN finite-difference Γ-point phonons with their ground state, 3 runs (9 atoms, 735 k-points, spin-polarised): 13 to 33 min each on 16 vCPUs, summing to 72 min.", "Together these used 20 vCPU-hours."]}}